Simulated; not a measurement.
{"formula": "CuZnAuO4", "space_group": "Imma", "property": "band gap", "method": {"name": "HSE06, without phonons or spin–orbit coupling, but for the values that name the coupling", "program": "dft", "known_error": "In our one test on a compound with trivalent Cu, Ag or Au, the mixed-valent AgO, HSE06's gap was a few tenths of an eV narrower than the measured one, though it often overstates other metals' gaps between d levels."}, "notes": ["If this gap lies between the filled and the empty d levels of Au and Cu, HSE06 may overstate it, since in pyrite it sets such levels over 1 eV farther apart than GW does (Zhang and Jiang, 2021, Front. Chem. 9, 747972).", "HSE06's band edges were sought on its k-mesh, at points where the ground state's bands lie at or near their edges, and where its own levels pointed to a narrower gap. So a place that symmetry doesn't fix is usually taken from those bands, and is only rough.", "The change that spin–orbit coupling makes to the gap is from HSE06 made self-consistent with it.", "Coordinates of k are in the reciprocal axes of the conventional cell.", "The remaining notes are on the crystal's structure and ground state.", "r²SCAN binds monovalent Cu in oxides too weakly against divalent Cu and the metal, by about 0.1 eV for each Cu atom in our test against measurement. So it makes Cu₂O unstable against CuO and Cu, though the real one is stable."], "values": {"band_gap_eV": 1.41, "gap_type": "indirect", "valence_top_at": "zone-boundary point k = (0.5, 0, 0.5)", "conduction_bottom_at": "near k = (0.39, 0.5, 0.5)", "least_direct_gap_eV": 1.91, "least_direct_gap_at": "near k = (0.37, 0.36, 0.6)", "band_gap_with_spin_orbit_eV": 1.34, "least_direct_gap_with_spin_orbit_eV": 1.85}, "structure": {"cell": {"a": 5.442, "b": 5.789, "c": 11.471}, "sites": [["Cu", "4c", 0.25, 0.25, 0.25], ["Zn", "4e", 0, 0.25, 0.6464], ["Au", "4a", 0, 0, 0], ["O", "8h", 0, 0.0388, 0.264], ["O", "8i", 0.2422, 0.25, 0.9707]], "relaxed_in": "r²SCAN", "starting_structure": "a calculated one from the Alexandria database"}, "ground_state": {"method": "r²SCAN", "program": "dft", "energy_above_hull_meV_per_atom": 98, "band_gap_eV": 0.27, "band_gap_with_spin_orbit_eV": 0.21, "magnetic_order": "none"}, "notes_on_the_results": {"notes": ["In hindsight, the test on AgO probably shows no error of HSE06's."]}, "run_times": {"this_property": ["HSE06 single point with band energies, 2 runs (14 atoms): 13 s (3×3×3 k-mesh, bands at 3 k-points) and 22 s (75 k-points, bands at 7 k-points) on 16 vCPUs (AMD EPYC).", "HSE06+SOC single point with band energies (14 atoms, 3×3×3 k-mesh, bands at 3 k-points): 99 s on 16 vCPUs (AMD EPYC).", "Together these used 36 vCPU-minutes."]}}